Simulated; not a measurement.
{"formula": "Fe4NiIr", "space_group": "P2_1/m", "property": "orbital make-up of the electronic states", "method": {"name": "r²SCAN, with Löwdin's projections of the states", "program": "our DFT code", "known_error": "In our tests on 61 crystals, our DFT code and VASP agreed within 0.05 eV on a centre and 1 point on a share nine times in ten, but another choice of orbitals often changes a share by 10 to 60% of itself, and typically moves a centre by 0.1 eV, or by 0.3 for an early metal's d and 0.7 for a metal's p."}, "notes": ["Our DFT code projects the states on free atoms' orbitals, made orthogonal by Löwdin's method, and our own script averages over energy, so counts and shares are approximate.", "A shell's centre is the mean energy of the middle 80% of its filled states, over all its element's atoms, and its marks are the means around their 10% and 90% points. Its count includes its share of the bonds, so a formally empty shell has one too.", "Energies are from the Fermi level, and states are counted down to −12 eV. A shell may have gaps between its marks, so its centre is a mean and needn't be a level. Weight in a distant band can pull a mark far out, and the centre too.", "Densities of states are of both spins, and are converged to about 5%, except beside narrow peaks and in dips. Those at the Fermi level are averaged over about 0.1 eV, so beside a steep edge they take in its tail.", "The rest of the states lies in shells that aren't named, such as most elements' outer s, or in no orbital, as between the atoms. Most metals' empty p shells aren't projected on, so their neighbours' counts and shares take in part of that weight.", "These states are calculated without spin–orbit coupling, which would split Ir 5d.", "The remaining notes are on the crystal's structure and ground state.", "r²SCAN puts the magnetic metals Cr, Fe and Co too low in energy beside many of their compounds, so one that has been made can seem unstable, most of all where that element is among its competing phases.", "The magnetic orders were compared without spin–orbit coupling, which is strong on Ir, and can change which is lowest.", "r²SCAN can give a metal moments that are too large, or that the real one lacks, and can choose the wrong order."], "values": {"filled_shells": {"Fe 3d": {"electrons_per_atom": 6.7, "centre_eV": -2.79, "lower_mark_eV": -4.9, "upper_mark_eV": -0.9}, "Ni 3d": {"electrons_per_atom": 8.7, "centre_eV": -2.5, "lower_mark_eV": -4.6, "upper_mark_eV": -0.9}, "Ir 5d": {"electrons_per_atom": 8.1, "centre_eV": -3.33, "lower_mark_eV": -5.6, "upper_mark_eV": -0.7}}, "states_at_the_fermi_level_per_eV_per_atom": 0.67, "mean_states_per_eV_per_atom_in_ranges_from_the_fermi_level": {"−1.5 to 0 eV": 1.11, "−0.3 to 0 eV": 0.68, "0 to 0.3 eV": 0.73, "0 to 1.5 eV": 0.65}, "shares_at_the_fermi_level_percent": {"Fe 3d": 52, "Ni 3d": 23, "Ir 5d": 14, "the rest": 11}, "states_at_the_fermi_level_per_eV_per_atom_of_its_element": {"Fe 3d": 0.52, "Ni 3d": 0.92, "Ir 5d": 0.57}}, "structure": {"cell": {"a": 5.049, "b": 4.068, "c": 7.13, "beta": 91.34}, "sites": [["Fe", "2e", 0.0125, 0.25, 0.2433], ["Fe", "2e", 0.3315, 0.25, 0.9228], ["Fe", "2e", 0.512, 0.25, 0.2543], ["Fe", "2e", 0.8286, 0.25, 0.9212], ["Ni", "2e", 0.6441, 0.25, 0.5981], ["Ir", "2e", 0.1516, 0.25, 0.5877]], "relaxed_in": "r²SCAN", "starting_structure": "a calculated one from the Alexandria database"}, "ground_state": {"method": "r²SCAN", "program": "our DFT code", "energy_above_hull_meV_per_atom": 93, "magnetic_order": "ferromagnetic"}, "notes_on_the_results": {"notes": ["Within 1.5 eV of the Fermi level the density of states, per eV and atom and averaged over about 0.1 eV, is highest (1.53) at the lower end of that range. Within 1.5 eV of the Fermi level it is lowest (0.58) at +0.65 eV.", "The remaining notes are on the crystal's structure and ground state.", "The crystal's relaxation began in space group P-1 with 12 atoms in the primitive cell, and ended within 0.03 Å of the higher symmetry of space group P2_1/m."]}, "run_times": {"this_property": ["Our DFT code, r²SCAN single point with density of states (12 atoms, 315 k-points, 1,872-point k-mesh for the density of states, spin-polarised): 2.1 min on 16 vCPUs (AMD EPYC)."]}}